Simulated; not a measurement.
{"formula": "Y2Co4InGe3", "space_group": "P-4m2", "property": "orbital make-up of the electronic states", "method": {"name": "r²SCAN, with Löwdin's projections of the states", "program": "our DFT code", "known_error": "In our tests on 61 crystals, our DFT code and VASP agreed within 0.05 eV on a centre and 1 point on a share nine times in ten, but another choice of orbitals often changes a share by 10 to 60% of itself, and typically moves a centre by 0.1 eV, or by 0.3 for an early metal's d and 0.7 for a metal's p."}, "notes": ["Our DFT code projects the states on free atoms' orbitals, made orthogonal by Löwdin's method, and our own script averages over energy, so counts and shares are approximate.", "A shell's centre is the mean energy of the middle 80% of its filled states, over all its element's atoms, and its marks are the means around their 10% and 90% points. Its count includes its share of the bonds, so a formally empty shell has one too.", "Energies are from the Fermi level, and states are counted down to −12 eV, or −17 for Y 4d, In 5s, In 5p, Ge 4s and Ge 4p. A shell may have gaps between its marks, so its centre is a mean and needn't be a level. Weight in a distant band can pull a mark far out, and the centre too.", "Densities of states are of both spins, and are converged to about 5%, except beside narrow peaks and in dips. Those at the Fermi level are averaged over about 0.1 eV, so beside a steep edge they take in its tail.", "The rest of the states lies in shells that aren't named, such as most elements' outer s, or in no orbital, as between the atoms. Most metals' empty p shells aren't projected on, so their neighbours' counts and shares take in part of that weight.", "The d shell of Y is wide enough to take in part of the neighbours' states, so its weight in the filled states and at the Fermi level can be too high.", "These states are calculated without spin–orbit coupling, which would split In 5p.", "The remaining notes are on the crystal's structure and ground state.", "r²SCAN puts the magnetic metals Cr, Fe and Co too low in energy beside many of their compounds, so one that has been made can seem unstable, most of all where that element is among its competing phases.", "r²SCAN can give a metal moments that are too large, or that the real one lacks, and can choose the wrong order."], "caution": "The crystal's structure or ground state is in some doubt; see the notes after the results.", "values": {"filled_shells": {"Y 4d": {"electrons_per_atom": 2.1, "centre_eV": -2.56, "lower_mark_eV": -7.5, "upper_mark_eV": -0.4}, "Co 3d": {"electrons_per_atom": 7.9, "centre_eV": -1.83, "lower_mark_eV": -3.5, "upper_mark_eV": -0.7}, "In 5s": {"electrons_per_atom": 1.1, "centre_eV": -6.33, "lower_mark_eV": -10.5, "upper_mark_eV": -2.2}, "In 5p": {"electrons_per_atom": 2.3, "centre_eV": -3.81, "lower_mark_eV": -9.8, "upper_mark_eV": -0.8}, "Ge 4s": {"electrons_per_atom": 1.4, "centre_eV": -9.2, "lower_mark_eV": -10.7, "upper_mark_eV": -4.8}, "Ge 4p": {"electrons_per_atom": 3.1, "centre_eV": -3.47, "lower_mark_eV": -5.7, "upper_mark_eV": -1.2}}, "states_at_the_fermi_level_per_eV_per_atom": 0.55, "mean_states_per_eV_per_atom_in_ranges_from_the_fermi_level": {"−1.5 to 0 eV": 1.17, "−0.3 to 0 eV": 0.61, "0 to 0.3 eV": 0.48, "0 to 1.5 eV": 0.57}, "shares_at_the_fermi_level_percent": {"Co 3d": 53, "Y 4d": 19, "Ge 4p": 16, "In 5p": 5, "Ge 4s": 1, "In 5s": 1, "the rest": 6}, "states_at_the_fermi_level_per_eV_per_atom_of_its_element": {"Y 4d": 0.51, "Co 3d": 0.73, "In 5s": 0.031, "In 5p": 0.25, "Ge 4s": 0.024, "Ge 4p": 0.28}}, "structure": {"cell": {"a": 4.008, "c": 10.312}, "sites": [["Y", "2g", 0, 0.5, 0.2372], ["Co", "1a", 0, 0, 0], ["Co", "1b", 0.5, 0.5, 0], ["Co", "2g", 0, 0.5, 0.6527], ["In", "1c", 0.5, 0.5, 0.5], ["Ge", "1d", 0, 0, 0.5], ["Ge", "2g", 0, 0.5, 0.8793]], "relaxed_in": "r²SCAN", "starting_structure": "a guess, made by putting other elements into a known structure and scaling its cell"}, "ground_state": {"method": "r²SCAN", "program": "our DFT code", "energy_above_hull_meV_per_atom": 140, "magnetic_order": "antiferromagnetic"}, "notes_on_the_results": {"notes": ["Within 1.5 eV of the Fermi level the density of states, per eV and atom and averaged over about 0.1 eV, is highest (1.88) at −1.25 eV. It stays above half of that from −2.23 to −0.68 eV, which reaches beyond those 1.5 eV. Within 1.5 eV of the Fermi level it is lowest (0.35) at +1.15 eV.", "The remaining notes are on the crystal's structure and ground state.", "In its magnetic order, a distortion strains the crystal by up to 1.1% and shifts atoms by up to 0.07 Å, which is averaged out in the structure that is given."]}, "run_times": {"this_property": ["Our DFT code, r²SCAN single point with density of states (20 atoms, 180 k-points, 1,071-point k-mesh for the density of states, spin-polarised): 17 min on 16 vCPUs (AMD EPYC)."]}}